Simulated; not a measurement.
{"formula": "LaAg2In3", "space_group": "Immm", "property": "relaxed structure and formation energy", "method": {"name": "r²SCAN", "program": "dft", "known_error": "On alloys and other crystals with few anions or none in our tests, it missed measured formation enthalpies by 0.05 eV per atom and volumes by 1.5% on average. Its competing phases and elements may have used any of our builds. Put on one zero, their energies agreed within 0.13 meV per atom in nine of ten, but about one magnetic run in fifty ended in another state."}, "notes": ["A learned potential took the relaxation's first steps, and DFT finished it. No distortion of lower symmetry was looked for, except any that an order of spins or orbitals brings, so the crystal may be unstable against one.", "The hull is built from a list of measured and predicted phases of these elements, in the same method. Most of those were relaxed by a learned potential and then loosely by DFT, which in a few left the potential's cell as it was.", "In our tests the cohesive energies of 22 transition metals missed by 0.4 eV per atom on average, and a compound carries its elements' errors in proportion.", "The states at the Fermi level are averaged over about 0.1 eV.", "A label such as Ag1 counts that element's sites, in the structure's order.", "The formation energy is relative to double hcp La, fcc Ag and tetragonal In.", "Our list of phases has no other structure of this formula, so none was compared."], "values": {"formation_energy_eV_per_atom": -0.343, "energy_above_hull_meV_per_atom": 55, "cohesive_energy_eV_per_atom": 3.15, "band_gap_eV": 0.0, "states_at_fermi_level_per_eV_per_atom": 0.43, "unenhanced_sommerfeld_coefficient_mJ_per_K2_per_mol_of_atoms": 1.01, "density_g_per_cm3": 7.92, "volume_Å3_per_atom": 24.42, "magnetic_order": "none", "dimensions_of_bonding": 3, "is_polar": false, "nearest_neighbours_Å": {"Ag–Ag": 2.72, "In–In": 2.74, "Ag–In": 2.77, "La–Ag": 3.35}, "neighbours": {"La": "6 Ag (4 at 3.35 and 2 at 3.51 Å), 8 In (2 at 3.38, 2 at 3.42 and 4 at 3.49 Å) and 1 La at 3.90 Å", "Ag1": "1 Ag at 2.72 Å, 4 In (2 at 2.77 and 2 at 2.79 Å) and 4 La at 3.35 Å", "Ag2": "8 In (4 at 2.91, 2 at 3.18 and 2 at 3.21 Å) and 2 La at 3.51 Å", "In1": "5 In (1 at 2.74 and 4 at 3.48 Å), 4 Ag (2 at 2.77 and 2 at 3.18 Å) and 2 La at 3.42 Å", "In2": "4 Ag (1 at 2.79, 2 at 2.91 and 1 at 3.21 Å), 5 In (1 at 3.34, 2 at 3.43 and 2 at 3.48 Å) and 3 La (1 at 3.38 and 2 at 3.49 Å)"}, "lowest_mixture_of_other_formulas": [{"formula": "La4AgIn12", "space_group": "Im-3m", "share_of_atoms": 0.708, "formation_energy_eV_per_atom": -0.562, "structure_is_from": "Alexandria"}, {"formula": "Ag", "share_of_atoms": 0.292}], "energy_above_that_mixture_meV_per_atom": 55}, "structure": {"cell": {"a": 4.723, "b": 8.355, "c": 14.851}, "sites": [["La", "4i", 0, 0, 0.3685], ["Ag", "4g", 0, 0.3374, 0], ["Ag", "4j", 0.5, 0, 0.1933], ["In", "4h", 0, 0.3361, 0.5], ["In", "8l", 0, 0.2001, 0.171]], "relaxed_in": "r²SCAN", "before_relaxation": {"source": "a calculated one from the Alexandria database", "space_group": "Immm", "cell": {"a": 4.82, "b": 8.293, "c": 14.981}, "sites": [["La", "4i", 0, 0, 0.3682], ["Ag", "4g", 0, 0.335, 0], ["Ag", "4j", 0.5, 0, 0.1949], ["In", "4h", 0, 0.3337, 0.5], ["In", "8l", 0, 0.2023, 0.1727]]}}, "notes_on_the_results": {"notes": ["No lower state came from starting with parallel or opposed spins."]}, "run_times": {"relaxation_and_ground_state": ["The learned potential PET-MAD, first guess at the structure, which DFT may not use (12 atoms): 17 s on 4 vCPUs (AMD EPYC).", "r²SCAN single point, 8 runs (12 atoms): from 15 s (120 k-points, light settings) to 54 s (120 k-points, spin-polarised, light settings) on 4 vCPUs (Intel Xeon), summing to 4.1 min.", "r²SCAN single point, 4 runs (24 atoms, spin-polarised, light settings): from 12 s (60 k-points) to 26 s (64 k-points) on 16 vCPUs (AMD EPYC), summing to 70 s.", "r²SCAN relaxation, 2 runs (12 atoms): 11 s (135 k-points, 6 steps) and 13 s (288 k-points, 5 steps) on 16 vCPUs (AMD EPYC).", "r²SCAN single point with band energies (12 atoms, 192 k-points, bands at 135 k-points): 18 s on 16 vCPUs (Intel Xeon).", "Together these used 47 vCPU-minutes."]}}